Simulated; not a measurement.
{"formula": "Ta2O5", "space_group": "C2", "property": "orbital make-up of the electronic states", "method": {"name": "r²SCAN, with Löwdin's projections of the states", "program": "our DFT code", "known_error": "In our tests on 61 crystals, our DFT code and VASP agreed within 0.05 eV on a centre and 1 point on a share nine times in ten, but another choice of orbitals often changes a share by 10 to 60% of itself, and typically moves a centre by 0.1 eV, or by 0.3 for an early metal's d and 0.7 for a metal's p."}, "notes": ["Our DFT code projects the states on free atoms' orbitals, made orthogonal by Löwdin's method, and our own script averages over energy, so counts and shares are approximate.", "A shell's centre is the mean energy of the middle 80% of its filled states, over all its element's atoms, and its marks are the means around their 10% and 90% points. Its count includes its share of the bonds, so a formally empty shell has one too.", "What a shell has below the lowest energy that is counted, as in the 2s bands of N, O and F, is left out, so its count can be short.", "Energies are from the valence-band top, and states are counted down to −12 eV. A shell may have gaps between its marks, so its centre is a mean and needn't be a level. Weight in a distant band can pull a mark far out, and the centre too.", "The shares of the highest filled and the lowest empty state are means over any states that are degenerate with them. Those within 0.3 eV can differ, since a flatter band nearby can outweigh that state.", "The rest of the states lies in shells that aren't named, such as most elements' outer s, or in no orbital, as between the atoms. Most metals' empty p shells aren't projected on, so their neighbours' counts and shares take in part of that weight.", "These states are calculated without spin–orbit coupling, which would split Ta 5d.", "The remaining notes are on the crystal's structure and ground state.", "The gap in r²SCAN is typically 20 to 30% too narrow, by our tests."], "caution": "The crystal's structure or ground state is in some doubt; see the notes after the results.", "structure": {"cell": {"a": 6.028, "b": 5.129, "c": 5.768, "beta": 118.21}, "sites": [["Ta", "4c", 0.1906, 0, 0.7938], ["O", "2a", 0, 0.7608, 0], ["O", "4c", 0.0751, 0.3295, 0.8522], ["O", "4c", 0.1751, 0.9763, 0.4597]], "relaxed_in": "r²SCAN", "starting_structure": "a calculated one from the Materials Project"}, "values": {"filled_shells": {"Ta 5d": {"electrons_per_atom": 2.3, "centre_eV": -4.15, "lower_mark_eV": -6.1, "upper_mark_eV": -1.7}, "O 2p": {"electrons_per_atom": 4.8, "centre_eV": -3.0, "lower_mark_eV": -5.7, "upper_mark_eV": -0.7}}, "shares_within_0.3_eV_of_the_valence_band_top_percent": {"O 2p": 96, "Ta 5d": 3, "the rest": 2}, "shares_within_0.3_eV_of_the_conduction_band_bottom_percent": {"Ta 5d": 76, "O 2p": 13, "the rest": 11}, "shares_of_the_highest_filled_state_percent": {"O 2p": 98, "the rest": 2}, "shares_of_the_lowest_empty_state_percent": {"Ta 5d": 81, "O 2p": 11, "the rest": 9}}, "ground_state": {"method": "r²SCAN", "program": "our DFT code", "energy_above_hull_meV_per_atom": 413, "magnetic_order": "none"}, "notes_on_the_results": {"notes": ["The remaining notes are on the crystal's structure and ground state.", "The crystal lies 413 meV per atom above another structure of this formula, one built by analogy with a form of Nb₂O₅, in space group C2/c."]}, "run_times": {"this_property": ["Our DFT code, r²SCAN single point with density of states (7 atoms, 7×7×7 k-mesh, 15×15×15 k-mesh for the density of states): 27 s on 16 vCPUs (AMD EPYC)."]}}